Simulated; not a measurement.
{"formula": "Fr2PaCl6", "space_group": "P-3m1", "property": "band gap", "method": {"name": "HSE06, without phonons or spin–orbit coupling", "program": "our DFT code", "known_error": "We have no test on such magnets, and in our tests on four magnetic dioxides of actinides HSE06 missed the measured gap by 0.3 eV on average."}, "notes": ["Spin–orbit coupling, which is left out, splits a partly filled f shell, and may change this gap markedly.", "The remaining notes are on the crystal's structure and ground state.", "Nearly all the compounds of Fr from which the hull is built are copies of like elements' compounds, so a missing competing phase is likelier than usual.", "Few compounds of Pa have been made, so a missing competing phase is likelier than usual.", "A partly filled 5f shell has several states in r²SCAN, and a calculation can end in one that is up to 0.1 eV per atom above the lowest, with another gap and another ranking of the magnetic orders.", "r²SCAN puts the filled 5f levels of protactinium too high and the empty ones too low, so the real gap may be much wider than r²SCAN's, as it was by 1.5 to 2 eV in our tests of three dioxides.", "r²SCAN+rVV10 can choose the wrong magnetic order, or give one to a crystal that really has none."], "caution": "The crystal's structure or ground state is in some doubt; see the notes after the results.", "structure": {"cell": {"a": 7.545, "c": 6.057}, "sites": [["Fr", "2d", "1/3", "2/3", 0.2651], ["Pa", "1a", 0, 0, 0], ["Cl", "6i", 0.1685, 0.8315, 0.7577]], "relaxed_in": "r²SCAN+rVV10", "starting_structure": "a guess, made by putting other elements into another crystal's structure, with its cell estimated from like compounds, by learned potentials and a fit to DFT's volumes"}, "values": {"band_gap_eV": 3.4, "gap_type": "direct", "valence_top_at": "M", "conduction_bottom_at": "M", "least_direct_gap_eV": 3.4, "band_gap_with_spin_orbit_eV": null}, "ground_state": {"method": "r²SCAN+rVV10", "program": "our DFT code", "energy_above_hull_meV_per_atom": 0, "band_gap_eV": 1.29, "band_gap_with_spin_orbit_eV": 1.06, "magnetic_order": "ferromagnetic", "kind_of_order_is_decided_in_this_method": false}, "repeats": [{"of": "relaxation and ground state", "report": ["Where the record gives no value, any figure that this repeat has for it isn't a value either.", "VASP relaxed Fr₂PaCl₆ again in r²SCAN+rVV10, from our DFT code's structure but with its own starting spins, with VASP's own PAW files and energies of the elements. Our DFT code's values are in brackets.", "It has space group P-3m1, with a = 7.556 Å (7.545 Å), c = 6.054 Å (6.057 Å), and no atom shifted by more than 0.008 Å within the cell.", "Formation energy: −2.410 eV per atom (−2.410).", "Volume: 33.26 Å³ per atom (33.18).", "Gap in HSE06: 3.42 eV (3.40).", "Gap in r²SCAN+rVV10: 1.36 eV (1.29).", "Net moment: 1.00 μB per formula unit (1.00).", "Largest site moment: 0.93 μB (0.92).", "Magnetism: undecided, since the lowest states are too close to rank with confidence. One has opposed spins and no net moment, and the results here are for another, which is ferromagnetic, with a net moment of 1.00 μB per formula unit (μ₀M = 0.039 T). The moments within atomic spheres, whose radii are about 0.4 of each atom's shortest bond and so grow with it, are Pa 0.93 μB.", "No state is clearly lower than this one, of those found from five collinear starts. On the structure relaxed from parallel spins, rougher runs with fewer k-points give the states these energies in meV per Pa, by the share of Pa–Pa pairs that are opposed: all at 6.05 Å and none at 7.56 Å, 0.0; parallel, 0; all at 6.05 Å and 2/3 at 7.56 Å, +0.2; none at 6.05 Å and 2/3 at 7.56 Å, +0.3. With the full k-points, and relaxed only where that promised a gain, the best other state lies 0.1 meV per Pa lower. That is within these runs' error, and here parallel spins are shown. The list leaves out the state without moments, which lies at +642.", "For the gap, VASP ran HSE06 on a coarse k-mesh. Its gap is corrected by the change in our DFT code's from that mesh to the ground state's, which is under 0.01 eV."], "run_times": {"this_calculation": ["The learned potential PET-OMat, finite-difference Hessian to precondition DFT's relaxation (9 atoms): 7 s on 4 vCPUs (AMD EPYC).", "Our DFT code, HSE06 single point with band energies (9 atoms, 9 k-points, bands at 2 k-points, spin-polarised): 2.0 min on 16 vCPUs (Intel Xeon)."]}}], "notes_on_the_results": {"notes": ["Both edges belong to the majority spin.", "The valence bands are as high at K, to within 0.01 eV.", "HSE06 with spin–orbit coupling isn't set up here for magnets. The change that the coupling makes in r²SCAN+rVV10 would leave a gap of 3.17 eV, but what it does to this partly filled shell there needn't hold in HSE06.", "The remaining notes are on the crystal's structure and ground state.", "The ground state's moments on protactinium are the spins alone, without the orbital moments that spin–orbit coupling brings. The real moments on protactinium, and their order, may be quite different, or they may vanish.", "The magnetic order is undecided, since the lowest states are too close to rank with confidence."]}, "run_times": {"this_property": ["Our DFT code, HSE06 single point with band energies, 2 runs (9 atoms, 36 k-points, bands at 2 k-points, spin-polarised): 1.9 to 2.0 min each on 32 vCPUs (Intel Xeon).", "Our DFT code, PBEsol+U single point, 2 runs (9 atoms, 9 k-points, spin-polarised): 8 to 9 s each on 4 vCPUs (Intel Xeon).", "Our DFT code, PBEsol+U search for the lowest filling of the orbitals (9 atoms, 9 k-points, spin-polarised, light settings): 9 s on 4 vCPUs (Intel Xeon).", "Together these used 2.1 vCPU-hours."]}}